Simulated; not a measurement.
{"material": "amorphous Al₀.₈Ti₀.₂O₁.₆ on monolayer MoSe₂", "family": "amorphous insulators on monolayer channels", "design": {"channel": "MoSe2", "host": "Al", "guest": "Ti", "share": 0.2, "nitrogen": 0}, "what": "one periodic stack of amorphous Al₀.₈Ti₀.₂O₁.₆ and monolayer MoSe₂, with two interfaces", "formula": "Al44Mo12Ti11H8O92Se24", "method": "A stack is periodic, with one perfect trigonal prismatic sheet of 12 formula units between the two faces of a film of the insulator. The film was melted and quenched alone by the learned potential PET-MAD, with every mass set to 25 u, and four hydrogens on each face, which extra anions balance (two H₂O in an oxide). Restraints kept it within 21 Å, the anions apart, and each hydrogen on an anion near its face. That potential, with D3's dispersion, laid the sheet on the film and set the stack's height. Then r²SCAN+rVV10 relaxed its atoms for up to about eight steps at Γ, and r²SCAN at one other k-point lined up the sheet and the film's middle by the potentials at their atoms. The insulator's edges are medians over 6 cells of the glass alone, which PET-MAD quenched and r²SCAN relaxed. They are from PBE0 with 1/ε∞ of exact exchange, in one snapshot of PET-MAD's zero-point and 300 K vibrations. The sheet is cut from the 2H crystal, as r²SCAN+rVV10 relaxes that. Its edges are the free sheet's in HSE06, each moved as spin–orbit coupling moves r²SCAN's. The code is our DFT code, but for the crystal, the spin–orbit shifts and the glass's ε∞, which are VASP's.", "check_against_measurements": {"summary": "This method failed its check, against 20 barriers for holes by photoemission on MoS₂ and WS₂ of one or more layers. A change of insulator was 1.31 eV off (root mean square), where 0.5 was allowed and predicting no change gives 1.28. The values were 1.0 eV off, and the worst, one each of TiO₂ and ZnO, 2.5 eV. Three changes of channel on silica were 0.95 eV off, against 0.57. Six conduction edges by internal photoemission were from 0.4 eV too low to 1.4 eV too high. These figures are from before hydrogen was tethered to the anions in the melt. The channel's gap, which the barrier for electrons subtracts, is unchecked, as are the density, the permittivity and the bonds.", "properties": {}}, "caveats": ["The barriers rest on the dipoles of the film's faces, which the potential and the assumed amount of hydrogen set, and the standard errors leave that out. The potential feels no long-range field, and nothing keeps a film unpolarised. So a stack's barriers are for the film's middle, between faces whose own can differ by 2 eV. An insulator that is grown on a sheet may meet it quite differently, and its screening of the sheet's gap isn't included.", "A stack has a gap if r²SCAN gives it over 0.3 eV at its one k-point. The others are averaged in, and the mean is unsound if they are the majority.", "By our own rule, a cell is partly crystallised if its cations' strongest Bragg peak is over half a perfect crystal's. Glassy ones have 0.15 to 0.4 of it, and some lie between.", "The hybrid's gaps of these glasses can miss those of real films by about 2 eV either way. Silica's is 9.9 eV against a measured 8.9 (Afanas'ev and Stesmans, 2000).", "The quick quench leaves defects in some films, such as molecules of water, or silicon with under four anions."], "this_stack": {"electron_barrier_ev": 0.9, "hole_barrier_ev": 3.61, "r2scan_gap_at_one_k_point_ev": 1.206}, "mean_of_all_stacks": {"electron_barrier_ev": 1.258, "hole_barrier_ev": 3.256, "percent_with_a_gap": 100.0}, "partly_crystallised": false, "strongest_bragg_peak_of_the_cations": 0.18, "closest_pair_across_without_hydrogen": {"atoms": "Se–O", "angstrom": 2.9}, "hydrogens_on_no_anion": 0, "oxygens_with_two_or_more_hydrogens": 0, "quench_ps": 13.8, "structure_from_learned_potential": {"lattice_angstrom": [[11.46, 0.0, 0.0], [-5.73, 9.924, 0.0], [0.0, 0.0, 26.574]], "sites_fractional": [["Mo", 0.1589, 0.6548, 0.0608], ["Se", 0.8247, 0.3187, 0.0001], ["Se", 0.8255, 0.3216, 0.1238], ["Mo", 0.3255, 0.9883, 0.0605], ["Se", 0.9926, 0.6529, 0.998], ["Se", 0.9926, 0.6558, 0.1227], ["Mo", 0.1596, 0.1548, 0.0603], ["Se", 0.8258, 0.822, 0.9976], ["Se", 0.8286, 0.8208, 0.1212], ["Mo", 0.3263, 0.4883, 0.061], ["Se", 0.9924, 0.1551, 0.9984], ["Se", 0.9926, 0.1537, 0.1234], ["Mo", 0.491, 0.8204, 0.0613], ["Se", 0.1584, 0.4871, 0.999], ["Se", 0.1595, 0.4884, 0.1231], ["Mo", 0.4921, 0.3212, 0.0607], ["Se", 0.16, 0.9891, 0.9975], ["Se", 0.1585, 0.9878, 0.1224], ["Mo", 0.6597, 0.6547, 0.0603], ["Se", 0.3262, 0.3228, 0.9986], ["Se", 0.3256, 0.3212, 0.123], ["Mo", 0.8261, 0.9881, 0.0608], ["Se", 0.4921, 0.6548, 0.9983], ["Se", 0.4937, 0.6548, 0.1231], ["Mo", 0.6574, 0.155, 0.0616], ["Se", 0.3255, 0.8209, 0.9984], ["Se", 0.325, 0.8216, 0.1232], ["Mo", 0.8261, 0.4877, 0.061], ["Se", 0.4923, 0.1549, 0.9984], ["Se", 0.4905, 0.1547, 0.1234], ["Mo", 0.9941, 0.8213, 0.0594], ["Se", 0.6597, 0.4877, 0.9984], ["Se", 0.6592, 0.4885, 0.123], ["Mo", 0.9921, 0.3206, 0.0615], ["Se", 0.6575, 0.9876, 0.0001], ["Se", 0.6583, 0.9887, 0.1224], ["O", 0.449, 0.4829, 0.4972], ["O", 0.5067, 0.2743, 0.5119], ["O", 0.6958, 0.2625, 0.8371], ["O", 0.2534, 0.1768, 0.8909], ["O", 0.9496, 0.8192, 0.3551], ["Al", 0.329, 0.6694, 0.6119], ["O", 0.6938, 0.0109, 0.8869], ["Al", 0.5189, 0.8164, 0.8076], ["O", 0.3919, 0.6972, 0.8432], ["O", 0.2095, 0.3073, 0.6563], ["Ti", 0.6703, 0.9792, 0.3389], ["Al", 0.0048, 0.4957, 0.5899], ["Al", 0.3857, 0.6366, 0.7238], ["O", 0.1229, 0.1761, 0.8036], ["O", 0.081, 0.117, 0.423], ["O", 0.5649, 0.1118, 0.4402], ["Al", 0.1064, 0.5693, 0.3982], ["O", 0.5777, 0.5717, 0.6401], ["Al", 0.8083, 0.8391, 0.367], ["O", 0.4368, 0.6809, 0.4528], ["O", 0.3838, 0.3941, 0.5839], ["O", 0.7802, 0.1575, 0.3608], ["O", 0.2378, 0.577, 0.7598], ["O", 0.5276, 0.6277, 0.2756], ["O", 0.5636, 0.9933, 0.8017], ["O", 0.672, 0.4467, 0.7673], ["O", 0.3176, 0.6918, 0.298], ["O", 0.9752, 0.1244, 0.6686], ["O", 0.1266, 0.8839, 0.4296], ["Al", 0.8857, 0.7941, 0.7086], ["O", 0.5506, 0.214, 0.3533], ["Al", 0.2731, 0.5392, 0.8236], ["Al", 0.045, 0.3499, 0.2951], ["O", 0.297, 0.5913, 0.5484], ["O", 0.8754, 0.2056, 0.8219], ["O", 0.5038, 0.7777, 0.6155], ["Al", 0.7924, 0.7626, 0.8208], ["O", 0.7408, 0.7911, 0.5709], ["O", 0.536, 0.9528, 0.2996], ["Al", 0.038, 0.6734, 0.6568], ["Al", 0.702, 0.1118, 0.8371], ["O", 0.1347, 0.6939, 0.5035], ["Ti", 0.5932, 0.5397, 0.3243], ["O", 0.6974, 0.0332, 0.7048], ["Ti", 0.5263, 0.2619, 0.4478], ["O", 0.6996, 0.8566, 0.2067], ["O", 0.9343, 0.9007, 0.844], ["O", 0.2703, 0.1078, 0.6792], ["O", 0.2229, 0.7316, 0.3758], ["O", 0.0614, 0.5004, 0.2497], ["O", 0.9057, 0.5685, 0.6124], ["Al", 0.0356, 0.9718, 0.5478], ["Ti", 0.711, 0.5113, 0.6327], ["O", 0.9821, 0.6129, 0.4131], ["Al", 0.6856, 0.766, 0.259], ["O", 0.0829, 0.0119, 0.607], ["O", 0.7627, 0.6715, 0.2752], ["Al", 0.7484, 0.8956, 0.5196], ["Al", 0.0594, 0.4973, 0.7529], ["Al", 0.9527, 0.1497, 0.3938], ["Ti", 0.0247, 0.7294, 0.4744], ["O", 0.5501, 0.3869, 0.2955], ["O", 0.2795, 0.1857, 0.3257], ["O", 0.0561, 0.8256, 0.6833], ["O", 0.4359, 0.3622, 0.7017], ["Al", 0.289, 0.2565, 0.8337], ["Al", 0.0406, 0.3822, 0.488], ["Al", 0.0507, 0.1581, 0.4857], ["Ti", 0.5324, 0.9913, 0.7289], ["Al", 0.8471, 0.5572, 0.7503], ["O", 0.3969, 0.4776, 0.3494], ["O", 0.6816, 0.5282, 0.5603], ["O", 0.3733, 0.8513, 0.4879], ["Al", 0.3637, 0.5644, 0.2981], ["O", 0.2989, 0.9513, 0.3417], ["Al", 0.3053, 0.4428, 0.5366], ["Al", 0.8303, 0.9969, 0.6984], ["O", 0.8028, 0.612, 0.688], ["O", 0.5993, 0.332, 0.641], ["O", 0.0334, 0.3326, 0.7361], ["Al", 0.8968, 0.3729, 0.8417], ["Al", 0.1858, 0.0558, 0.4433], ["O", 0.0671, 0.2513, 0.3453], ["O", 0.6952, 0.7402, 0.4822], ["Ti", 0.7768, 0.5134, 0.4165], ["Al", 0.3852, 0.8493, 0.3392], ["O", 0.9178, 0.4371, 0.9016], ["O", 0.1622, 0.084, 0.5059], ["O", 0.6519, 0.9602, 0.5001], ["Al", 0.2829, 0.6722, 0.49], ["O", 0.147, 0.3216, 0.5151], ["O", 0.4763, 0.8063, 0.7416], ["O", 0.92, 0.0196, 0.5204], ["O", 0.0071, 0.3859, 0.6321], ["O", 0.7714, 0.5373, 0.3473], ["Al", 0.0369, 0.2658, 0.7968], ["O", 0.7437, 0.879, 0.3103], ["Al", 0.2436, 0.3109, 0.3309], ["O", 0.958, 0.2342, 0.4516], ["Al", 0.054, 0.3026, 0.6712], ["Ti", 0.5312, 0.4924, 0.7944], ["O", 0.7423, 0.3463, 0.4278], ["O", 0.4984, 0.5936, 0.7515], ["Al", 0.128, 0.8253, 0.3652], ["O", 0.825, 0.6091, 0.476], ["Al", 0.6746, 0.2044, 0.3882], ["O", 0.91, 0.2219, 0.2626], ["O", 0.0579, 0.717, 0.305], ["Al", 0.6365, 0.7469, 0.6261], ["O", 0.9202, 0.4801, 0.7912], ["O", 0.8195, 0.978, 0.396], ["O", 0.928, 0.956, 0.7413], ["O", 0.7667, 0.8321, 0.6727], ["Ti", 0.5466, 0.6182, 0.4453], ["Al", 0.1372, 0.6206, 0.2985], ["O", 0.095, 0.4213, 0.8307], ["O", 0.1736, 0.9725, 0.7721], ["Al", 0.8904, 0.6797, 0.313], ["O", 0.9635, 0.8028, 0.5278], ["Al", 0.0421, 0.9905, 0.7949], ["O", 0.0041, 0.5812, 0.7127], ["O", 0.6512, 0.6041, 0.838], ["O", 0.4496, 0.2906, 0.8114], ["O", 0.3521, 0.1513, 0.4206], ["O", 0.5846, 0.4441, 0.4253], ["Ti", 0.5256, 0.9348, 0.4566], ["Al", 0.2157, 0.9498, 0.7125], ["Al", 0.3893, 0.4405, 0.6511], ["Al", 0.5938, 0.2842, 0.7933], ["O", 0.2237, 0.4088, 0.2801], ["O", 0.6592, 0.6802, 0.3821], ["O", 0.9669, 0.4344, 0.53], ["O", 0.1631, 0.5218, 0.4508], ["O", 0.6864, 0.8431, 0.8159], ["Ti", 0.4605, 0.2289, 0.6885], ["Al", 0.5154, 0.4132, 0.5424], ["Al", 0.3732, 0.1262, 0.3527], ["O", 0.8634, 0.7144, 0.7702], ["O", 0.546, 0.179, 0.7388], ["Al", 0.1357, 0.1295, 0.6522], ["O", 0.1651, 0.6605, 0.6189], ["O", 0.3687, 0.9474, 0.6997], ["O", 0.0633, 0.4809, 0.3412], ["O", 0.5216, 0.8874, 0.386], ["O", 0.3362, 0.5652, 0.6633], ["Al", 0.7818, 0.6846, 0.5282], ["O", 0.3429, 0.4311, 0.8256], ["H", 0.5656, 0.3179, 0.3139], ["H", 0.0956, 0.5047, 0.2161], ["H", 0.8711, 0.25, 0.2367], ["H", 0.7512, 0.9525, 0.2117], ["H", 0.321, 0.1632, 0.9065], ["H", 0.8445, 0.4475, 0.9133], ["H", 0.7697, 0.0426, 0.9091], ["H", 0.7239, 0.9087, 0.8439]]}, "structure_after_r2scan": {"lattice_angstrom": [[11.46, 0.0, 0.0], [-5.73, 9.924, 0.0], [0.0, 0.0, 26.574]], "sites_fractional": [["Mo", 0.0769, 0.5914, 0.0601], ["Se", 0.7424, 0.2562, 0.9978], ["Se", 0.7432, 0.2576, 0.1225], ["Mo", 0.243, 0.9247, 0.0599], ["Se", 0.9111, 0.5919, 0.9973], ["Se", 0.9098, 0.5921, 0.1223], ["Mo", 0.078, 0.0918, 0.0598], ["Se", 0.7434, 0.7577, 0.9964], ["Se", 0.7438, 0.7563, 0.1209], ["Mo", 0.2446, 0.4249, 0.0612], ["Se", 0.9107, 0.092, 0.9974], ["Se", 0.9102, 0.0911, 0.1215], ["Mo", 0.4099, 0.7577, 0.0605], ["Se", 0.0794, 0.4252, 0.9981], ["Se", 0.0767, 0.4249, 0.1228], ["Mo", 0.4102, 0.2582, 0.0601], ["Se", 0.0782, 0.9261, 0.9967], ["Se", 0.0763, 0.9245, 0.1223], ["Mo", 0.577, 0.5906, 0.0592], ["Se", 0.2442, 0.2602, 0.998], ["Se", 0.2439, 0.2571, 0.1232], ["Mo", 0.7423, 0.9236, 0.0595], ["Se", 0.409, 0.5907, 0.9976], ["Se", 0.4127, 0.5923, 0.1232], ["Mo", 0.5759, 0.09, 0.0601], ["Se", 0.2435, 0.7577, 0.9976], ["Se", 0.2431, 0.7583, 0.1227], ["Mo", 0.7435, 0.4246, 0.0598], ["Se", 0.4099, 0.0912, 0.9974], ["Se", 0.4099, 0.091, 0.1226], ["Mo", 0.9111, 0.7586, 0.0591], ["Se", 0.5765, 0.4237, 0.997], ["Se", 0.5774, 0.4251, 0.1224], ["Mo", 0.9105, 0.2587, 0.0599], ["Se", 0.5742, 0.9226, 0.9976], ["Se", 0.577, 0.9244, 0.1226], ["O", 0.4693, 0.499, 0.4979], ["O", 0.5245, 0.2886, 0.5127], ["O", 0.7117, 0.2724, 0.8366], ["O", 0.2658, 0.172, 0.8862], ["O", 0.969, 0.8367, 0.3563], ["Al", 0.3477, 0.6836, 0.6124], ["O", 0.7115, 0.0235, 0.8886], ["Al", 0.5359, 0.8277, 0.8094], ["O", 0.4079, 0.7062, 0.844], ["O", 0.2287, 0.3197, 0.6571], ["Ti", 0.6911, 0.998, 0.3398], ["Al", 0.0247, 0.5097, 0.59], ["Al", 0.4038, 0.6481, 0.7245], ["O", 0.1395, 0.1877, 0.8025], ["O", 0.1022, 0.1352, 0.4234], ["O", 0.5865, 0.1314, 0.4399], ["Al", 0.1282, 0.5892, 0.3975], ["O", 0.5967, 0.5855, 0.6399], ["Al", 0.8278, 0.8569, 0.3688], ["O", 0.4555, 0.6947, 0.4531], ["O", 0.4021, 0.4084, 0.5841], ["O", 0.8006, 0.1759, 0.362], ["O", 0.2559, 0.5888, 0.7602], ["O", 0.5505, 0.6545, 0.2744], ["O", 0.5794, 0.0038, 0.8029], ["O", 0.6891, 0.4559, 0.7659], ["O", 0.3352, 0.7113, 0.298], ["O", 0.9944, 0.137, 0.6696], ["O", 0.1472, 0.9026, 0.4304], ["Al", 0.9039, 0.8062, 0.7092], ["O", 0.5703, 0.2329, 0.3528], ["Al", 0.2898, 0.5486, 0.824], ["Al", 0.0651, 0.3687, 0.2946], ["O", 0.3169, 0.6072, 0.5483], ["O", 0.8903, 0.2148, 0.82], ["O", 0.5226, 0.7923, 0.6156], ["Al", 0.8094, 0.7736, 0.8211], ["O", 0.7589, 0.8048, 0.5709], ["O", 0.5554, 0.9724, 0.3017], ["Al", 0.0565, 0.6857, 0.6575], ["Al", 0.7188, 0.1222, 0.8383], ["O", 0.1557, 0.7113, 0.5031], ["Ti", 0.6156, 0.5642, 0.3221], ["O", 0.7157, 0.0444, 0.7062], ["Ti", 0.5467, 0.2794, 0.4487], ["O", 0.7377, 0.8995, 0.2098], ["O", 0.9521, 0.9101, 0.8441], ["O", 0.291, 0.12, 0.6791], ["O", 0.2474, 0.7533, 0.3787], ["O", 0.0768, 0.5142, 0.249], ["O", 0.9257, 0.5821, 0.6125], ["Al", 0.0561, 0.9879, 0.5482], ["Ti", 0.7301, 0.5258, 0.6326], ["O", 0.0043, 0.6347, 0.4118], ["Al", 0.7106, 0.7937, 0.2584], ["O", 0.1018, 0.0257, 0.6077], ["O", 0.7836, 0.6952, 0.2758], ["Al", 0.7681, 0.911, 0.5198], ["Al", 0.0773, 0.5097, 0.7545], ["Al", 0.974, 0.1683, 0.394], ["Ti", 0.0456, 0.7475, 0.4743], ["O", 0.573, 0.4111, 0.2937], ["O", 0.3028, 0.209, 0.326], ["O", 0.0745, 0.8378, 0.6839], ["O", 0.4546, 0.375, 0.7016], ["Al", 0.3059, 0.265, 0.8323], ["Al", 0.0606, 0.3992, 0.4877], ["Al", 0.0698, 0.1743, 0.4861], ["Ti", 0.5494, 0.0007, 0.73], ["Al", 0.8643, 0.5676, 0.7509], ["O", 0.42, 0.5005, 0.3474], ["O", 0.7017, 0.5435, 0.5599], ["O", 0.3946, 0.8678, 0.4878], ["Al", 0.3848, 0.5863, 0.2961], ["O", 0.3181, 0.9703, 0.3425], ["Al", 0.3251, 0.4587, 0.5368], ["Al", 0.8491, 0.009, 0.6992], ["O", 0.821, 0.6247, 0.6879], ["O", 0.6164, 0.346, 0.6399], ["O", 0.051, 0.3458, 0.7358], ["Al", 0.9124, 0.3811, 0.8418], ["Al", 0.207, 0.0746, 0.4439], ["O", 0.0892, 0.2728, 0.346], ["O", 0.7163, 0.757, 0.4818], ["Ti", 0.7962, 0.5331, 0.4158], ["Al", 0.4037, 0.8675, 0.3407], ["O", 0.9266, 0.4262, 0.9037], ["O", 0.1822, 0.1011, 0.5064], ["O", 0.6712, 0.9752, 0.5005], ["Al", 0.3033, 0.6884, 0.4897], ["O", 0.1673, 0.3386, 0.5147], ["O", 0.4953, 0.8167, 0.7431], ["O", 0.9397, 0.0357, 0.521], ["O", 0.0287, 0.3978, 0.6308], ["O", 0.7914, 0.5569, 0.3466], ["Al", 0.0527, 0.276, 0.7962], ["O", 0.7626, 0.8962, 0.3127], ["Al", 0.2655, 0.3331, 0.3305], ["O", 0.9774, 0.2506, 0.4519], ["Al", 0.0728, 0.3154, 0.6714], ["Ti", 0.5483, 0.5024, 0.7943], ["O", 0.7641, 0.3665, 0.4272], ["O", 0.5155, 0.6025, 0.7511], ["Al", 0.1482, 0.8415, 0.3664], ["O", 0.8473, 0.6271, 0.4758], ["Al", 0.6947, 0.225, 0.3874], ["O", 0.9285, 0.2356, 0.2646], ["O", 0.0789, 0.7355, 0.3058], ["Al", 0.6551, 0.7611, 0.6264], ["O", 0.9372, 0.4921, 0.7923], ["O", 0.8403, 0.9967, 0.3976], ["O", 0.9455, 0.9667, 0.742], ["O", 0.7857, 0.8447, 0.6728], ["Ti", 0.5664, 0.6331, 0.4456], ["Al", 0.1552, 0.6379, 0.2955], ["O", 0.1106, 0.4322, 0.8298], ["O", 0.193, 0.9866, 0.7721], ["Al", 0.9115, 0.7002, 0.3128], ["O", 0.9834, 0.8189, 0.5282], ["Al", 0.0608, 0.0022, 0.796], ["O", 0.0212, 0.5916, 0.7131], ["O", 0.6691, 0.6134, 0.8374], ["O", 0.4673, 0.3017, 0.8099], ["O", 0.3731, 0.1709, 0.4208], ["O", 0.6055, 0.4623, 0.427], ["Ti", 0.5468, 0.954, 0.4569], ["Al", 0.2349, 0.9618, 0.7129], ["Al", 0.4078, 0.4539, 0.6512], ["Al", 0.6115, 0.2946, 0.7927], ["O", 0.2442, 0.4289, 0.2797], ["O", 0.6795, 0.6958, 0.3824], ["O", 0.988, 0.4515, 0.5299], ["O", 0.1824, 0.5385, 0.4502], ["O", 0.7033, 0.8541, 0.8175], ["Ti", 0.4806, 0.2428, 0.6883], ["Al", 0.5349, 0.4285, 0.5432], ["Al", 0.3935, 0.1459, 0.3526], ["O", 0.8799, 0.7247, 0.7703], ["O", 0.5636, 0.1898, 0.738], ["Al", 0.1549, 0.1422, 0.6533], ["O", 0.1844, 0.6739, 0.6197], ["O", 0.3852, 0.9542, 0.7009], ["O", 0.0855, 0.5022, 0.3402], ["O", 0.5414, 0.9038, 0.387], ["O", 0.3556, 0.5787, 0.6634], ["Al", 0.8021, 0.7001, 0.5283], ["O", 0.359, 0.4396, 0.8251], ["H", 0.5869, 0.3412, 0.3113], ["H", 0.0899, 0.5135, 0.2131], ["H", 0.8873, 0.257, 0.2375], ["H", 0.7986, 0.9942, 0.2151], ["H", 0.3301, 0.1553, 0.903], ["H", 0.8456, 0.4172, 0.9181], ["H", 0.7845, 0.0537, 0.9123], ["H", 0.7399, 0.918, 0.846]]}, "definitions": "The barrier for holes is the channel's valence edge less the insulator's, and that for electrons is the insulator's conduction edge less the channel's. By our own rule, the glass's valence edge passes over one filled level for every 20 anions, which in oxides usually puts it 0.2 to 0.7 eV under the highest, and with nitrogen can put it further. Its conduction edge passes over up to as many empty levels that are spread over fewer than ten atoms.", "run_times": ["r²SCAN and HSE06 on the channel in our DFT code, 2 runs (3 to 12 atoms): 10 to 58 s each on 16 vCPUs (AMD EPYC).", "melt, quench and vibrations of the glass with PET-MAD, 6 runs (117 atoms): 1,139 to 1,204 s each on 4 vCPUs (Intel Xeon).", "r²SCAN relaxation of the glass in our DFT code, 6 runs (117 atoms): 172 to 680 s each on 16 vCPUs (AMD EPYC, Intel Xeon).", "levels of the glass in our DFT code, once with HSE06 and twice with dielectric-dependent PBE0, 6 runs (117 atoms): 210 to 465 s each on 16 vCPUs (AMD EPYC).", "melt and quench of the film with PET-MAD, 16 runs (155 atoms): 1,010 to 2,825 s each on 4 vCPUs (AMD EPYC, Intel Xeon).", "relaxation of the sheet on the film with PET-MAD and D3, 16 runs (191 atoms): 685 to 983 s each on 4 vCPUs (AMD EPYC).", "r²SCAN+rVV10 relaxation of the stack in our DFT code, 16 runs (191 atoms): 87 to 249 s each on 16 vCPUs (AMD EPYC, Intel Xeon)."]}